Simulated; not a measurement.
{"formula": "Te", "space_group": "R-3", "property": "point defect", "of": {"defect": "N on Te's site"}, "method": {"name": "DD-RSH-CAM supercell at one k-point, with the atoms held where r²SCAN+rVV10 left them after a search in PBEsol, and corrected for its size", "program": "VASP 6.6.1, with our DFT code for the band gap and the permittivities, and pydefect 0.10.1 for the correction", "known_error": "Four deep acceptors' levels were 0.4 to 1.2 eV deeper than measured."}, "notes": ["Charges from +1 to −1 were calculated, in a supercell of 48 atoms whose images lie 12.2 Å apart. There, at one mean-value k-point, away from Γ, VASP relaxed ten defect structures with PBEsol, and then, with r²SCAN+rVV10, the best at each charge that the defect held. A relaxation stops, often at its first step in the second functional, once it is predicted to gain under 4 meV more in the first or 8 meV in the second, and that gain is counted. One that runs out of steps may have up to 50 meV left. The size correction (after Kumagai and Oba) uses a static permittivity of 20 to 68 by axis.", "VASP then ran DD-RSH-CAM on four of the defect's structures and on the perfect cell, with the atoms held. Those are the states that were stable in r²SCAN or might become so, and the hybrid hasn't tested any other charge. The valence-band top is the perfect cell's highest level, moved by r²SCAN's step from its k-point to the true top, and the gap of 0.7 eV is DD-RSH-CAM's by our DFT code. These values leave out spin–orbit coupling, which narrows the ground state's gap by 0.02 eV. DD-RSH-CAM's share of exact exchange falls from 100% at short range to 3% at long range, which is the inverse of the crystal's electronic permittivity, and is half way between at 0.4 Å.", "Only the nearest neighbours are listed, so longer bonds may be left out.", "A shallow level's depth isn't the hybrid's own, since the model takes its mass and permittivity from the study in r²SCAN.", "The remaining notes are on the crystal's structure and ground state.", "Without spin–orbit coupling, a narrow gap in r²SCAN+rVV10 of a compound of Sb, Te, Hg or Tl can be too wide as well as too narrow."], "structure": {"cell": {"a": 12.228, "c": 4.813}, "sites": [["Te", "18f", 0.0377, 0.2191, 0.1476]], "relaxed_in": "r²SCAN+rVV10", "starting_structure": "a calculated one from the Alexandria database"}, "values": {"host_band_gap_eV": 0.7, "stable_charges": [0, -1], "transition_levels": [{"charges": "0/-1", "above_valence_band_eV": 0.0, "below_conduction_band_eV": 0.7, "kind": "shallow acceptor"}]}, "ground_state": {"method": "r²SCAN+rVV10", "program": "our DFT code", "energy_above_hull_meV_per_atom": 27, "magnetic_order": "none"}, "notes_on_the_results": {"notes": ["As the Fermi level rises through the gap, the defect's charge goes from 0 to −1. (0/−1) is shallow: no deeper state of its hole was found, and a hydrogen-like model with a calculated band mass of 0.22 free-electron masses binds it by under 0.01 eV. No positive state was found to be stable in the gap (though the crossing (+1/−1) lies only 0.14 eV inside the valence band).", "Counting from the valence-band top, the study from r²SCAN+rVV10's energies, in HSE06's gap of 0.9 eV, has (0/−1) shallow, under 0.01 eV from the valence-band top by a hydrogen-like model.", "At a charge of −1, it has 4 Te at 1.98 to 3.66 Å, where Te had 5 Te at 2.86 to 3.48 Å (of which 1 Te is now 3.88 Å away), and lies 1.2 Å off the site, and one Te atom has moved 0.9 Å towards the defect's site.", "These further numbers aren't settled. Another state at a charge of 0 isn't counted, since some of the charge is in a band. If it is counted, then by DD-RSH-CAM's own states, at +1, 0 and −1, (0/−1) lies 0.18 eV inside the valence band. The energy of so spread a hole depends on the cell. At its one k-point, the perfect crystal's highest filled level lies 0.14 eV below the valence-band top, and the hole gains up to 0.06 eV by exchange with itself.", "The remaining notes are on the crystal's structure and ground state.", "The crystal lies 27 meV per atom above another structure of this formula, a measured one (COD 9008580) in space group P3_221, whose strongest bonds, judged by their lengths, form chains."]}, "run_times": {"this_property": ["Our DFT code, r²SCAN DFPT permittivity and Born charges with their ground state (6 atoms, 200 k-points, 2,048-point k-mesh for the density and further k-points of its own for the field's response): 1.8 min on 16 vCPUs (AMD EPYC).", "Our DFT code, RPA@r²SCAN dielectric matrix at one q-point with its ground state (6 atoms, 2 k-points, 867 empty bands, 150 eV screening cutoff): 12 s on 16 vCPUs (AMD EPYC).", "Our DFT code, DD-RSH-CAM single point (6 atoms, 112 k-points): 57 s on 16 vCPUs (AMD EPYC).", "Our DFT code, DD-RSH-CAM's screened stand-in single point with band energies (6 atoms, 112 k-points, bands at 12 k-points): 3.1 min on 16 vCPUs (AMD EPYC).", "Our DFT code, r²SCAN single point, 2 runs (6 atoms): 6 s (54 k-points) and 9 s (200 k-points) on 4 vCPUs (AMD EPYC).", "Our DFT code, r²SCAN single point with band energies, 6 runs (6 atoms, 112 k-points): from 7 s (bands at 23 k-points) to 18 s (bands at 135 k-points) on 4 vCPUs (AMD EPYC), summing to 63 s.", "Our DFT code, HSE06 single point with band energies (6 atoms, 112 k-points, bands at 12 k-points): 2.9 min on 16 vCPUs (AMD EPYC).", "Our DFT code, r²SCAN single point with band energies (6 atoms, 112 k-points, bands at 4 k-points): 7 s on 4 vCPUs (AMD EPYC).", "Our DFT code, r²SCAN DFPT Γ-point phonons, permittivity and Born charges with their ground state (6 atoms, 200 k-points, 2,048-point k-mesh for the density and further k-points of its own for the field's response): 2.1 min on 16 vCPUs (AMD EPYC).", "pydefect, finite-size charge corrections, 10 runs: 2 to 3 s each on 4 vCPUs (Intel Xeon), summing to 21 s.", "Its runs, timed or not, include those on the perfect crystal, and the semilocal search for the defect's structures."]}}